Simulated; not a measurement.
{"formula": "LaMgIn2", "space_group": "P4/mmm", "property": "Bader charges", "method": {"name": "r²SCAN, with Bader's analysis of the density", "program": "our DFT code", "known_error": "In our tests on over 100 crystals, our DFT code's and VASP's mean charges of an element differed by 0.01 e in the median, and by about 0.3 e at most, in perchlorates, where our DFT code's match a calculation with all the electrons."}, "notes": ["A Bader charge is not an oxidation state: in a salt it's usually smaller, and in an alloy it also counts how the atoms share the space.", "Our own script averages the atoms' charges, and gives any maximum of the density on a bond between two like atoms of a non-metal or metalloid to those atoms.", "Electrons between the atoms, as in an electride, count as an atom's unless the density has a maximum there."], "structure": {"cell": {"a": 4.791, "c": 4.677}, "sites": [["La", "1a", 0, 0, 0], ["Mg", "1c", 0.5, 0.5, 0], ["In", "2e", 0, 0.5, 0.5]], "relaxed_in": "r²SCAN", "starting_structure": "a calculated one from the Alexandria database"}, "values": {"mean_charges_e": {"La": 1.12, "Mg": 1.1, "In": -1.11}, "mean_basin_volumes_Å3": {"La": 25.1, "Mg": 11.8, "In": 35.2}}, "ground_state": {"method": "r²SCAN", "program": "our DFT code", "energy_above_hull_meV_per_atom": 36, "magnetic_order": "none"}, "run_times": {"this_property": ["Our DFT code, r²SCAN single point with Bader charges (4 atoms, 2,016 k-points): 20 s on 4 vCPUs (AMD EPYC)."]}}